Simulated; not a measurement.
{"formula": "LaHgSi", "space_group": "Cmcm", "property": "orbital make-up of the electronic states", "method": {"name": "r²SCAN, with Löwdin's projections of the states", "program": "our DFT code", "known_error": "In our tests on 61 crystals, our DFT code and VASP agreed within 0.05 eV on a centre and 1 point on a share nine times in ten, but another choice of orbitals often changes a share by 10 to 60% of itself, and typically moves a centre by 0.1 eV, or by 0.3 for an early metal's d and 0.7 for a metal's p."}, "notes": ["Our DFT code projects the states on free atoms' orbitals, made orthogonal by Löwdin's method, and our own script averages over energy, so counts and shares are approximate.", "A shell's centre is the mean energy of the middle 80% of its filled states, over all its element's atoms, and its marks are the means around their 10% and 90% points. Its count includes its share of the bonds, so a formally empty shell has one too.", "Energies are from the Fermi level, and states are counted down to −12 eV, or −17 for La 5d, Hg 5d and Si 3p. A shell may have gaps between its marks, so its centre is a mean and needn't be a level. Weight in a distant band can pull a mark far out, and the centre too.", "Densities of states are of both spins, and are converged to about 5%, except beside narrow peaks and in dips. Those at the Fermi level are averaged over about 0.1 eV, so beside a steep edge they take in its tail.", "The rest of the states lies in shells that aren't named, such as most elements' outer s, or in no orbital, as between the atoms. Most metals' empty p shells aren't projected on, so their neighbours' counts and shares take in part of that weight.", "The d shell of La is wide enough to take in part of the neighbours' states, so its weight in the filled states and at the Fermi level can be too high.", "The f shell of La is empty in the free atom, so its count is mixed in from other states, and its weight in the filled states and at the Fermi level depends much on the projection.", "These states are calculated without spin–orbit coupling, which would split Hg 5d."], "values": {"filled_shells": {"La 5d": {"electrons_per_atom": 2.4, "centre_eV": -2.53, "lower_mark_eV": -7.4, "upper_mark_eV": -0.4}, "La 4f": {"electrons_per_atom": 0.2, "centre_eV": -1.87, "lower_mark_eV": -6.1, "upper_mark_eV": -0.2}, "Hg 5d": {"electrons_per_atom": 9.9, "centre_eV": -7.73, "lower_mark_eV": -8.2, "upper_mark_eV": -7.2}, "Si 3p": {"electrons_per_atom": 2.8, "centre_eV": -3.28, "lower_mark_eV": -7.3, "upper_mark_eV": -1.3}}, "states_at_the_fermi_level_per_eV_per_atom": 0.42, "mean_states_per_eV_per_atom_in_ranges_from_the_fermi_level": {"−1.5 to 0 eV": 0.41, "−0.3 to 0 eV": 0.37, "0 to 0.3 eV": 0.51, "0 to 1.5 eV": 0.79}, "shares_at_the_fermi_level_percent": {"La 5d": 47, "Si 3p": 13, "La 4f": 9, "Hg 5d": 1, "the rest": 31}, "states_at_the_fermi_level_per_eV_per_atom_of_its_element": {"La 5d": 0.59, "La 4f": 0.12, "Hg 5d": 0.011, "Si 3p": 0.16}}, "structure": {"cell": {"a": 4.318, "b": 17.162, "c": 4.027}, "sites": [["La", "4c", 0, 0.101, 0.25], ["Hg", "4c", 0, 0.2902, 0.25], ["Si", "4c", 0, 0.4627, 0.25]], "relaxed_in": "r²SCAN", "starting_structure": "a calculated one from the Open Quantum Materials Database"}, "ground_state": {"method": "r²SCAN", "program": "our DFT code", "energy_above_hull_meV_per_atom": 18, "magnetic_order": "none"}, "notes_on_the_results": {"notes": ["Within 1.5 eV of the Fermi level the density of states, per eV and atom and averaged over about 0.1 eV, is highest (1.13) at the upper end of that range. Within 1.5 eV of the Fermi level it is lowest (0.30) at −0.30 eV.", "The remaining notes are on the crystal's structure and ground state.", "The crystal lies 18 meV per atom above another structure of this formula, one built by analogy with a form of LaHgGe, in space group C2/m."]}, "run_times": {"this_property": ["Our DFT code, r²SCAN single point with density of states (6 atoms, 9×9×9 k-mesh, 16×16×16 k-mesh for the density of states): 42 s on 16 vCPUs (Intel Xeon)."]}}